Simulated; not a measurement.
{"formula": "TaV2B4", "space_group": "Immm", "property": "Bader charges", "method": {"name": "r²SCAN, with Bader's analysis of the density", "program": "our DFT code", "known_error": "In our tests on over 100 crystals, our DFT code's and VASP's mean charges of an element differed by 0.01 e in the median, and by about 0.3 e at most, in perchlorates, where our DFT code's match a calculation with all the electrons."}, "notes": ["A Bader charge is not an oxidation state: in a salt it's usually smaller, and in an alloy it also counts how the atoms share the space.", "Our own script averages the atoms' charges, and gives any maximum of the density on a bond between two like atoms of a non-metal or metalloid to those atoms.", "Electrons between the atoms, as in an electride, count as an atom's unless the density has a maximum there.", "The values leave out spin–orbit coupling."], "values": {"mean_charges_e": {"Ta": 1.58, "V": 1.11, "B": -0.95}, "mean_basin_volumes_Å3": {"Ta": 10.8, "V": 9.1, "B": 8.6}}, "structure": {"cell": {"a": 3.029, "b": 3.144, "c": 13.351}, "sites": [["Ta", "2a", 0, 0, 0], ["V", "4j", 0.5, 0, 0.1882], ["B", "4i", 0, 0, 0.4308], ["B", "4j", 0.5, 0, 0.3594]], "relaxed_in": "r²SCAN", "starting_structure": "a calculated one from the Alexandria database"}, "ground_state": {"method": "r²SCAN", "program": "our DFT code", "energy_above_hull_meV_per_atom": 10, "magnetic_order": "none"}, "run_times": {"this_property": ["Our DFT code, r²SCAN single point with Bader charges (7 atoms, 1,600 k-points): 24 s on 4 vCPUs (AMD EPYC)."]}}